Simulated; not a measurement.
{"material": "VPt on 6H-SiC(000-1)", "family": "contacts to silicon carbide", "design": {"semiconductor": "6H-SiC", "face": "(000-1)", "contact": "VPt"}, "name": "VPt on 6H-SiC(000-1)", "semiconductor": "6H-SiC", "semiconductor_face": "(000-1)", "contact": "VPt", "contact_structure": "relaxed from COD 1538690", "contact_space_group": "P4/mmm", "spin": "none, so any magnetic order is left out", "terminating_element": null, "segregated_element": null, "method": "Periodic cells of alternating semiconductor and contact, each with two interfaces and its own orientation of the contact, which takes the strain. The learned potential PET-MAD chose each cell's endings and arrangement. Our DFT code then relaxed all but the semiconductor's middle in r²SCAN (PAW, 480 eV). A barrier joins r²SCAN's Fermi level to the bulk's HSE06 band edges through the electrostatic potential in that middle, with spin–orbit coupling in the valence edge. It is the named face's, and the interface energy is the mean of that face's and the opposite one's. The interface energy is against the bulk semiconductor and the strained contact, whose strain energy is the learned potential's, at the chemical potentials given, which are in the middle of any range that is left free, and against the pure element for any added atoms. That with no reservoir has each cell at the potentials that favour it least, of those that the two crystals allow. A relaxation has settled once its forces are under 0.12 eV/Å and the next step promises under 0.03 eV, or once they are under 0.35 eV/Å and two steps have gained under 0.03 eV.", "check_against_measurements": {"summary": "This method failed its comparison with measurements on such contacts. Against 8 published barriers of cleanly laid or reacted contacts on bare 6H-SiC, it was 0.39 eV off (root mean square), and 0.18 eV too high on average. Seven more, on oxygen-covered 3C-SiC, were 0.71 eV too low. Over all 15, the difference between two contacts was 0.51 eV off, which is worse than the 0.41 eV of predicting none, and had the right sign in only 12 of 23 pairs that differ by 0.2 eV or more. Most compounds, and interface energies, are unchecked. The calculated gaps are 0.11 to 0.14 eV under the measured ones in Hara's thesis (Kyoto University). So these values are this method's, and aren't known to be a real contact's.", "properties": {}}, "notes": ["on this polar face the barrier is rough, as the potential's slope in the semiconductor's middle is followed in a straight line to the face", "every interface is clean and at 0 K; the search lets the outer 3 to 4 Å of each crystal mix, which for a reactive metal can take up most or all of the contact, as that may be only 11 Å thick", "the search is short and can miss the lowest arrangement, and the barriers have no image lowering or band bending", "the k-mesh is shifted to leave out the zone's centre, so states at a band's very edge aren't sampled; a negative barrier means that the Fermi level lies in the band, and its size is rough", "VASP supplied the band edges' small steps from the k-mesh to the true extrema, and the spin–orbit shift", "the search could add or remove outer atoms, so the element that meets the contact needn't be the one that usually ends this face"], "electron_barrier_eV": 0.97, "hole_barrier_eV": 1.94, "hse06_band_gap_eV": 2.91, "interface_energy_J_per_m2": 1.3, "interface_energy_with_no_reservoir_J_per_m2": 2.27, "values_are": "means over the cells", "cells_without_a_result": 0, "barrier_standard_error_eV": 0.14, "barrier_standard_error_is": "from the 0.27 eV by which such a contact's cells usually scatter", "chemical_potentials_against_the_elements_eV": {"Si": -0.36, "C": -0.36, "V": -0.62, "Pt": -0.62}, "cells": [{"contact_face": "(001)", "contact_strains_percent": [0.3, -0.8], "area_angstrom2": 57.4, "formula": "C56Pt32Si63V24", "electron_barrier_eV": 1.1, "hole_barrier_eV": 1.81, "interface_energy_J_per_m2": 1.26, "rough_electron_barrier_at_the_opposite_face_eV": 1.68, "k_mesh": [6, 4, 1], "largest_force_eV_per_angstrom": 0.071, "relaxation_settled": true, "thickest_mixed_layer_angstrom": 0.2, "contact_atoms": 56, "contact_atoms_over_3.6_angstrom_from_the_semiconductors": 36, "structure_from_the_learned_potential": {"lattice_angstrom": [[4.615, 2.664, 0.0], [-7.692, 7.993, 0.0], [-3.915, 2.528, 36.09]], "species": ["V", "V", "V", "V", "V", "V", "V", "V", "Si", "Pt", "Pt", "Pt", "Pt", "Pt", "Pt", "Pt", "Si", "Si", "Si", "Si", "Si", "Si", "Si", "C", "C", "C", "C", "C", "C", "C", "Si", "Si", "Si", "Si", "Si", "Si", "Si", "C", "C", "C", "C", "C", "C", "C", "Si", "Si", "Si", "Si", "Si", "Si", "Si", "C", "C", "C", "C", "C", "C", "C", "Si", "Si", "Si", "Si", "Si", "Si", "Si", "C", "C", "C", "C", "C", "C", "C", "Si", "Si", "Si", "Si", "Si", "Si", "Si", "C", "C", "C", "C", "C", "C", "C", "Si", "Si", "Si", "Si", "Si", "Si", "Si", "C", "C", "C", "C", "C", "C", "C", "Si", "Si", "Si", "Si", "Si", "Si", "Si", "C", "C", "C", "C", "C", "C", "C", "Si", "Si", "Si", "Si", "Si", "Si", "Si", "C", "C", "C", "C", "C", "C", "C", "Si", "Si", "Si", "Pt", "Si", "Si", "Si", "Pt", "Pt", "Pt", "Pt", "Pt", "Pt", "Pt", "Pt", "V", "V", "V", "V", "V", "V", "V", "V", "Pt", "Pt", "Pt", "Pt", "Pt", "Pt", "Pt", "Pt", "V", "V", "V", "V", "V", "V", "V", "V", "Pt", "Pt", "Pt", "Pt", "Pt", "Pt", "Pt", "Pt"], "cartesian_positions_angstrom": [[1.71, 1.302, -14.737], [0.392, 3.584, -14.738], [4.029, 2.65, -14.724], [-1.894, 2.253, -14.727], [-3.254, 4.578, -14.651], [-2.323, 8.294, -14.647], [-4.609, 6.963, -14.646], [-0.935, 5.927, -14.648], [2.205, 3.107, -12.852], [-0.07, 1.786, -12.806], [-1.44, 4.127, -12.773], [-6.418, 7.423, -12.768], [-2.826, 6.521, -12.751], [-0.424, 7.689, -12.744], [-4.247, 8.985, -12.713], [0.993, 5.234, -12.704], [-0.012, 7.118, -10.428], [-3.07, 7.091, -10.42], [-6.159, 7.117, -10.412], [-1.532, 4.435, -10.407], [-0.003, 1.777, -10.408], [1.506, 4.464, -10.41], [-4.612, 9.734, -10.404], [3.059, 3.546, -9.791], [-4.618, 6.233, -9.764], [-1.528, 6.211, -9.761], [-3.084, 3.575, -9.757], [-3.062, 8.868, -9.755], [0.001, 3.551, -9.75], [1.533, 0.894, -9.75], [3.071, 3.552, -7.886], [-4.613, 6.222, -7.872], [-1.534, 6.219, -7.871], [-3.078, 3.56, -7.865], [0.002, 3.554, -7.867], [-3.072, 8.88, -7.865], [-6.153, 8.885, -7.866], [-1.54, 2.664, -7.253], [-3.08, 10.66, -7.252], [-3.075, 5.336, -7.246], [-1.533, 7.994, -7.245], [-4.614, 7.996, -7.244], [0.002, 5.331, -7.244], [1.539, 2.667, -7.244], [-4.614, 7.994, -5.351], [-3.075, 5.331, -5.352], [-1.536, 7.994, -5.351], [-1.538, 2.664, -5.355], [0.001, 5.33, -5.351], [-0.001, 0.002, -5.355], [1.54, 2.666, -5.352], [1.538, 0.888, -4.72], [-4.614, 6.218, -4.717], [-3.076, 8.883, -4.719], [-3.075, 3.554, -4.719], [-1.537, 6.218, -4.718], [3.077, 3.553, -4.718], [0.0, 3.553, -4.72], [1.538, 0.888, -2.831], [-4.615, 6.217, -2.831], [-3.077, 8.882, -2.831], [-3.077, 3.553, -2.831], [-1.538, 6.217, -2.831], [3.077, 3.553, -2.831], [0.0, 3.553, -2.831], [0.0, 1.776, -2.204], [-6.153, 7.105, -2.204], [-4.615, 9.77, -2.204], [0.0, 7.105, -2.204], [-3.077, 7.105, -2.204], [1.538, 4.441, -2.204], [-1.538, 4.441, -2.204], [0.0, 1.776, -0.317], [-6.153, 7.105, -0.317], [-4.615, 9.77, -0.317], [0.0, 7.105, -0.317], [-3.077, 7.105, -0.317], [1.538, 4.441, -0.317], [-1.538, 4.441, -0.317], [-4.615, 7.993, 0.307], [-3.077, 5.329, 0.307], [-1.538, 7.993, 0.307], [-1.538, 2.664, 0.307], [0.0, 5.329, 0.307], [0.0, 0.0, 0.307], [1.538, 2.664, 0.307], [-4.615, 7.993, 2.2], [-3.077, 5.329, 2.2], [-1.538, 7.993, 2.2], [-1.538, 2.664, 2.2], [0.0, 5.329, 2.2], [0.0, 0.0, 2.2], [1.538, 2.664, 2.2], [0.0, 1.776, 2.831], [-6.153, 7.105, 2.831], [-4.615, 9.77, 2.831], [0.0, 7.105, 2.831], [-3.077, 7.105, 2.831], [1.538, 4.441, 2.831], [-1.538, 4.441, 2.831], [-0.004, 1.782, 4.706], [-6.154, 7.104, 4.702], [-4.609, 9.762, 4.703], [0.001, 7.096, 4.725], [-3.071, 7.097, 4.718], [1.536, 4.452, 4.724], [-1.542, 4.441, 4.74], [1.53, 0.901, 5.3], [-4.617, 6.201, 5.316], [-3.064, 8.87, 5.335], [-3.08, 3.559, 5.412], [-1.53, 6.212, 5.389], [3.067, 3.551, 5.323], [0.005, 3.559, 5.364], [3.072, 3.526, 7.194], [-4.632, 6.234, 7.188], [1.545, 0.882, 7.171], [0.023, 3.551, 7.254], [-3.08, 8.852, 7.232], [-1.531, 6.223, 7.299], [-3.075, 3.579, 7.342], [-4.637, 7.995, 7.714], [-3.08, 10.635, 7.757], [-1.516, 2.648, 7.849], [-3.093, 5.394, 7.921], [1.548, 2.654, 7.891], [-1.523, 7.986, 7.914], [0.005, 5.309, 7.974], [-1.152, 2.234, 9.613], [0.169, 0.197, 9.602], [-3.343, 5.95, 9.734], [-5.046, 7.842, 9.772], [1.532, 2.447, 9.808], [-1.329, 8.223, 9.825], [0.016, 5.209, 9.878], [-4.14, 4.368, 11.31], [1.913, 4.638, 11.322], [3.345, 2.287, 11.436], [-1.764, 5.607, 11.521], [-0.364, 3.323, 11.524], [-2.968, 7.975, 11.621], [1.03, 0.976, 11.871], [-5.326, 6.671, 12.115], [-2.202, 3.774, 13.486], [0.143, 5.138, 13.548], [-0.894, 1.518, 13.555], [1.458, 2.907, 13.573], [-1.198, 7.322, 13.629], [-3.442, 6.062, 13.641], [-2.647, 9.824, 13.664], [-4.822, 8.596, 13.676], [-3.035, 7.969, 15.544], [3.302, 2.33, 15.581], [1.955, 4.646, 15.545], [-4.0, 4.298, 15.553], [-5.348, 6.645, 15.555], [0.994, 0.996, 15.55], [-0.353, 3.31, 15.524], [-1.691, 5.623, 15.566], [-2.571, 9.826, 17.508], [-0.826, 1.476, 17.517], [-2.164, 3.781, 17.493], [-3.535, 6.155, 17.486], [-4.882, 8.491, 17.507], [1.475, 2.806, 17.514], [0.143, 5.11, 17.493], [-1.225, 7.485, 17.483], [-3.044, 7.978, 19.446], [3.305, 2.313, 19.492], [1.957, 4.644, 19.468], [-4.005, 4.309, 19.394], [-5.349, 6.641, 19.455], [0.998, 0.98, 19.488], [-0.347, 3.307, 19.456], [-1.697, 5.642, 19.387]]}, "structure_relaxed_in_r2scan": {"lattice_angstrom": [[4.615, 2.664, 0.0], [-7.692, 7.993, 0.0], [-3.922, 2.578, 36.066]], "species": ["V", "V", "V", "V", "V", "V", "V", "V", "Si", "Pt", "Pt", "Pt", "Pt", "Pt", "Pt", "Pt", "Si", "Si", "Si", "Si", "Si", "Si", "Si", "C", "C", "C", "C", "C", "C", "C", "Si", "Si", "Si", "Si", "Si", "Si", "Si", "C", "C", "C", "C", "C", "C", "C", "Si", "Si", "Si", "Si", "Si", "Si", "Si", "C", "C", "C", "C", "C", "C", "C", "Si", "Si", "Si", "Si", "Si", "Si", "Si", "C", "C", "C", "C", "C", "C", "C", "Si", "Si", "Si", "Si", "Si", "Si", "Si", "C", "C", "C", "C", "C", "C", "C", "Si", "Si", "Si", "Si", "Si", "Si", "Si", "C", "C", "C", "C", "C", "C", "C", "Si", "Si", "Si", "Si", "Si", "Si", "Si", "C", "C", "C", "C", "C", "C", "C", "Si", "Si", "Si", "Si", "Si", "Si", "Si", "C", "C", "C", "C", "C", "C", "C", "Si", "Si", "Si", "Pt", "Si", "Si", "Si", "Pt", "Pt", "Pt", "Pt", "Pt", "Pt", "Pt", "Pt", "V", "V", "V", "V", "V", "V", "V", "V", "Pt", "Pt", "Pt", "Pt", "Pt", "Pt", "Pt", "Pt", "V", "V", "V", "V", "V", "V", "V", "V", "Pt", "Pt", "Pt", "Pt", "Pt", "Pt", "Pt", "Pt"], "cartesian_positions_angstrom": [[1.727, 1.243, -14.739], [0.376, 3.575, -14.742], [4.084, 2.617, -14.718], [-1.86, 2.251, -14.726], [-3.225, 4.554, -14.629], [-2.298, 8.279, -14.631], [-4.577, 6.95, -14.619], [-0.906, 5.917, -14.631], [2.182, 3.056, -12.883], [-0.057, 1.764, -12.815], [-1.429, 4.122, -12.804], [-6.393, 7.385, -12.801], [-2.81, 6.524, -12.776], [-0.386, 7.652, -12.774], [-4.247, 8.992, -12.731], [1.036, 5.176, -12.729], [-0.016, 7.124, -10.422], [-3.073, 7.092, -10.421], [-6.162, 7.124, -10.409], [-1.53, 4.433, -10.409], [0.0, 1.783, -10.409], [1.495, 4.477, -10.393], [-4.611, 9.723, -10.393], [3.058, 3.547, -9.804], [-4.621, 6.238, -9.764], [-1.528, 6.21, -9.764], [-3.084, 3.585, -9.749], [-3.058, 8.867, -9.748], [-0.002, 3.549, -9.741], [1.529, 0.896, -9.741], [3.067, 3.551, -7.89], [-4.617, 6.225, -7.873], [-1.535, 6.217, -7.873], [-3.082, 3.565, -7.864], [-0.002, 3.552, -7.864], [-3.072, 8.877, -7.864], [-6.158, 8.886, -7.865], [-1.544, 2.663, -7.25], [-3.084, 10.659, -7.25], [-3.078, 5.339, -7.24], [-1.534, 7.993, -7.24], [-4.617, 7.997, -7.239], [-0.0, 5.33, -7.239], [1.537, 2.667, -7.239], [-4.616, 7.994, -5.35], [-3.077, 5.333, -5.35], [-1.537, 7.994, -5.35], [-1.541, 2.663, -5.354], [-0.001, 5.33, -5.35], [-0.004, 0.001, -5.354], [1.538, 2.666, -5.35], [1.536, 0.888, -4.717], [-4.616, 6.219, -4.714], [-3.077, 8.883, -4.717], [-3.077, 3.554, -4.717], [-1.539, 6.218, -4.714], [3.076, 3.553, -4.716], [-0.002, 3.553, -4.718], [1.538, 0.888, -2.831], [-4.615, 6.217, -2.831], [-3.077, 8.882, -2.831], [-3.077, 3.553, -2.831], [-1.538, 6.217, -2.831], [3.077, 3.553, -2.831], [0.0, 3.553, -2.831], [0.0, 1.776, -2.204], [-6.153, 7.105, -2.204], [-4.615, 9.77, -2.204], [0.0, 7.105, -2.204], [-3.077, 7.105, -2.204], [1.538, 4.441, -2.204], [-1.538, 4.441, -2.204], [0.0, 1.776, -0.317], [-6.153, 7.105, -0.317], [-4.615, 9.77, -0.317], [0.0, 7.105, -0.317], [-3.077, 7.105, -0.317], [1.538, 4.441, -0.317], [-1.538, 4.441, -0.317], [-4.615, 7.993, 0.307], [-3.077, 5.329, 0.307], [-1.538, 7.993, 0.307], [-1.538, 2.664, 0.307], [0.0, 5.329, 0.307], [0.0, 0.0, 0.307], [1.538, 2.664, 0.307], [-4.615, 7.993, 2.2], [-3.077, 5.329, 2.2], [-1.538, 7.993, 2.2], [-1.538, 2.664, 2.2], [0.0, 5.329, 2.2], [0.0, 0.0, 2.2], [1.538, 2.664, 2.2], [0.0, 1.776, 2.831], [-6.153, 7.105, 2.831], [-4.615, 9.77, 2.831], [0.0, 7.105, 2.831], [-3.077, 7.105, 2.831], [1.538, 4.441, 2.831], [-1.538, 4.441, 2.831], [-0.01, 1.779, 4.706], [-6.153, 7.097, 4.699], [-4.612, 9.759, 4.701], [0.003, 7.092, 4.726], [-3.071, 7.092, 4.717], [1.529, 4.446, 4.729], [-1.545, 4.438, 4.744], [1.526, 0.894, 5.287], [-4.616, 6.197, 5.316], [-3.064, 8.864, 5.326], [-3.081, 3.553, 5.415], [-1.529, 6.209, 5.387], [3.063, 3.545, 5.321], [-0.004, 3.552, 5.373], [3.063, 3.515, 7.188], [-4.624, 6.232, 7.188], [1.539, 0.868, 7.146], [0.008, 3.537, 7.268], [-3.08, 8.847, 7.217], [-1.529, 6.221, 7.297], [-3.078, 3.569, 7.349], [-4.642, 7.993, 7.702], [-3.084, 10.627, 7.736], [-1.53, 2.623, 7.875], [-3.088, 5.39, 7.923], [1.537, 2.633, 7.87], [-1.516, 7.989, 7.906], [0.004, 5.301, 7.986], [-1.218, 2.184, 9.657], [0.188, 0.151, 9.572], [-3.28, 5.938, 9.749], [-5.062, 7.852, 9.761], [1.469, 2.294, 9.751], [-1.322, 8.266, 9.802], [0.052, 5.251, 9.887], [-4.15, 4.4, 11.305], [2.023, 4.788, 11.575], [3.32, 2.34, 11.358], [-1.742, 5.603, 11.626], [-0.191, 3.38, 11.367], [-2.98, 7.98, 11.555], [1.03, 0.991, 11.913], [-5.331, 6.686, 12.09], [-2.16, 3.832, 13.511], [0.153, 5.165, 13.554], [-0.861, 1.548, 13.56], [1.511, 2.951, 13.552], [-1.251, 7.359, 13.613], [-3.439, 6.13, 13.628], [-2.631, 9.806, 13.651], [-4.761, 8.619, 13.643], [-3.024, 7.992, 15.56], [3.317, 2.364, 15.577], [1.975, 4.679, 15.554], [-3.988, 4.324, 15.524], [-5.337, 6.671, 15.562], [1.017, 1.024, 15.545], [-0.332, 3.344, 15.522], [-1.676, 5.651, 15.57], [-2.553, 9.851, 17.486], [-0.804, 1.518, 17.499], [-2.155, 3.822, 17.481], [-3.509, 6.16, 17.478], [-4.862, 8.512, 17.494], [1.492, 2.838, 17.496], [0.157, 5.154, 17.492], [-1.201, 7.502, 17.478], [-3.029, 8.008, 19.423], [3.324, 2.337, 19.463], [1.978, 4.66, 19.428], [-3.99, 4.335, 19.4], [-5.338, 6.674, 19.417], [1.014, 1.008, 19.459], [-0.33, 3.328, 19.435], [-1.682, 5.668, 19.391]]}}, {"contact_face": "(101)", "contact_strains_percent": [-0.8, -2.3], "area_angstrom2": 24.6, "formula": "C24Pt12Si29V10", "electron_barrier_eV": 0.98, "hole_barrier_eV": 1.93, "interface_energy_J_per_m2": 1.4, "rough_electron_barrier_at_the_opposite_face_eV": 1.69, "k_mesh": [6, 6, 1], "largest_force_eV_per_angstrom": 0.115, "relaxation_settled": true, "thickest_mixed_layer_angstrom": 0.8, "contact_atoms": 22, "contact_atoms_over_3.6_angstrom_from_the_semiconductors": 9, "structure_from_the_learned_potential": {"lattice_angstrom": [[4.615, 2.664, 0.0], [-4.615, 2.664, 0.0], [-1.298, -0.34, 35.832]], "species": ["V", "V", "Pt", "Pt", "Si", "Pt", "Pt", "Pt", "Si", "Si", "Si", "C", "C", "C", "Si", "Si", "Si", "C", "C", "C", "Si", "Si", "Si", "C", "C", "C", "Si", "Si", "Si", "C", "C", "C", "Si", "Si", "Si", "C", "C", "C", "Si", "Si", "Si", "C", "C", "C", "Si", "Si", "Si", "C", "C", "C", "Si", "Si", "Si", "C", "C", "C", "Si", "Si", "Si", "Pt", "V", "V", "Si", "Pt", "V", "Pt", "V", "V", "V", "Pt", "Pt", "V", "V", "Pt", "Pt"], "cartesian_positions_angstrom": [[3.809, 2.308, -15.3], [1.493, 0.922, -15.206], [-0.852, 2.301, -15.249], [1.489, 3.601, -15.23], [-0.038, 3.518, -13.199], [2.586, 2.031, -12.784], [-0.042, 1.245, -12.732], [-2.674, 2.015, -12.703], [3.041, 1.793, -10.42], [0.007, 1.734, -10.415], [-3.043, 1.806, -10.407], [-0.002, 3.554, -9.84], [3.077, 3.551, -9.733], [1.541, 0.893, -9.72], [-0.002, 3.555, -7.909], [3.078, 3.552, -7.86], [1.54, 0.892, -7.854], [0.0, 5.322, -7.248], [-1.531, 2.669, -7.248], [1.531, 2.673, -7.248], [-1.532, 2.667, -5.354], [0.002, -0.004, -5.354], [1.536, 2.669, -5.354], [1.54, 0.889, -4.722], [-1.537, 0.889, -4.721], [0.001, 3.553, -4.714], [1.538, 0.888, -2.831], [-1.538, 0.888, -2.831], [0.0, 3.553, -2.831], [0.0, 1.776, -2.204], [1.538, 4.441, -2.204], [-1.538, 4.441, -2.204], [0.0, 1.776, -0.317], [1.538, 4.441, -0.317], [-1.538, 4.441, -0.317], [-1.538, 2.664, 0.307], [0.0, 0.0, 0.307], [1.538, 2.664, 0.307], [-1.538, 2.664, 2.2], [0.0, 0.0, 2.2], [1.538, 2.664, 2.2], [0.0, 1.776, 2.831], [1.538, 4.441, 2.831], [-1.538, 4.441, 2.831], [0.004, 1.776, 4.715], [1.533, 4.441, 4.716], [-1.539, 4.433, 4.716], [1.538, 0.886, 5.366], [-1.539, 0.886, 5.319], [-0.001, 3.548, 5.365], [-1.536, 0.888, 7.178], [0.004, 3.544, 7.262], [1.542, 0.887, 7.263], [-0.015, 0.004, 7.85], [1.561, 2.671, 7.86], [-1.537, 2.643, 7.867], [1.902, 2.873, 9.717], [4.314, 2.725, 9.722], [-1.632, 2.358, 9.747], [0.451, 2.008, 11.265], [1.032, 4.72, 11.557], [-1.542, 3.812, 11.621], [-1.486, 0.878, 12.056], [0.121, 3.383, 13.789], [0.164, 0.722, 13.916], [-2.2, 2.089, 13.921], [2.394, 2.064, 13.944], [-0.623, 2.011, 16.118], [1.685, 3.354, 16.133], [-0.613, 4.664, 16.111], [-2.932, 3.355, 16.149], [-1.359, 3.276, 18.382], [0.947, 4.615, 18.378], [3.269, 3.273, 18.372], [0.956, 1.942, 18.395]]}, "structure_relaxed_in_r2scan": {"lattice_angstrom": [[4.615, 2.664, 0.0], [-4.615, 2.664, 0.0], [-1.34, -0.245, 35.79]], "species": ["V", "V", "Pt", "Pt", "Si", "Pt", "Pt", "Pt", "Si", "Si", "Si", "C", "C", "C", "Si", "Si", "Si", "C", "C", "C", "Si", "Si", "Si", "C", "C", "C", "Si", "Si", "Si", "C", "C", "C", "Si", "Si", "Si", "C", "C", "C", "Si", "Si", "Si", "C", "C", "C", "Si", "Si", "Si", "C", "C", "C", "Si", "Si", "Si", "C", "C", "C", "Si", "Si", "Si", "Pt", "V", "V", "Si", "Pt", "V", "Pt", "V", "V", "V", "Pt", "Pt", "V", "V", "Pt", "Pt"], "cartesian_positions_angstrom": [[3.831, 2.299, -15.297], [1.497, 0.891, -15.18], [-0.852, 2.299, -15.259], [1.49, 3.575, -15.229], [-0.032, 3.53, -13.158], [2.584, 2.055, -12.808], [-0.045, 1.258, -12.746], [-2.674, 2.033, -12.711], [3.034, 1.798, -10.42], [-0.006, 1.735, -10.413], [-3.047, 1.807, -10.4], [-0.007, 3.558, -9.842], [3.072, 3.552, -9.723], [1.535, 0.897, -9.724], [-0.004, 3.556, -7.908], [3.075, 3.553, -7.855], [1.538, 0.895, -7.856], [-0.0, 5.324, -7.244], [-1.534, 2.671, -7.243], [1.528, 2.673, -7.242], [-1.534, 2.668, -5.352], [-0.0, -0.003, -5.352], [1.532, 2.669, -5.352], [1.538, 0.89, -4.718], [-1.539, 0.889, -4.718], [-0.001, 3.554, -4.711], [1.538, 0.888, -2.831], [-1.538, 0.888, -2.831], [0.0, 3.553, -2.831], [0.0, 1.776, -2.204], [1.538, 4.441, -2.204], [-1.538, 4.441, -2.204], [0.0, 1.776, -0.317], [1.538, 4.441, -0.317], [-1.538, 4.441, -0.317], [-1.538, 2.664, 0.307], [0.0, 0.0, 0.307], [1.538, 2.664, 0.307], [-1.538, 2.664, 2.2], [0.0, 0.0, 2.2], [1.538, 2.664, 2.2], [0.0, 1.776, 2.831], [1.538, 4.441, 2.831], [-1.538, 4.441, 2.831], [0.008, 1.772, 4.718], [1.535, 4.436, 4.718], [-1.536, 4.428, 4.719], [1.541, 0.879, 5.365], [-1.535, 0.881, 5.318], [0.003, 3.542, 5.364], [-1.533, 0.875, 7.181], [0.008, 3.534, 7.266], [1.545, 0.875, 7.267], [-0.012, -0.007, 7.852], [1.564, 2.658, 7.864], [-1.531, 2.63, 7.868], [1.911, 2.848, 9.724], [4.321, 2.713, 9.725], [-1.624, 2.321, 9.746], [0.44, 1.982, 11.284], [1.081, 4.68, 11.507], [-1.59, 3.776, 11.614], [-1.45, 0.862, 12.051], [0.113, 3.412, 13.773], [0.164, 0.761, 13.95], [-2.213, 2.127, 13.89], [2.387, 2.105, 13.941], [-0.633, 2.049, 16.088], [1.671, 3.393, 16.122], [-0.62, 4.699, 16.088], [-2.938, 3.389, 16.134], [-1.366, 3.32, 18.373], [0.931, 4.656, 18.347], [3.256, 3.317, 18.329], [0.944, 1.979, 18.362]]}}, {"contact_face": "(100)", "contact_strains_percent": [-0.8, -1.0], "area_angstrom2": 41.0, "formula": "C40Pt24Si45V20", "electron_barrier_eV": 0.77, "hole_barrier_eV": 2.14, "interface_energy_J_per_m2": 1.49, "rough_electron_barrier_at_the_opposite_face_eV": 1.86, "k_mesh": [6, 4, 1], "largest_force_eV_per_angstrom": 0.048, "relaxation_settled": true, "thickest_mixed_layer_angstrom": 0.0, "contact_atoms": 44, "contact_atoms_over_3.6_angstrom_from_the_semiconductors": 32, "structure_from_the_learned_potential": {"lattice_angstrom": [[4.615, 2.664, 0.0], [-6.153, 5.329, 0.0], [1.005, -0.655, 37.516]], "species": ["Pt", "Pt", "Pt", "Pt", "V", "V", "V", "V", "Pt", "Pt", "Pt", "Pt", "Si", "Si", "Si", "Si", "Si", "C", "C", "C", "C", "C", "Si", "Si", "Si", "Si", "Si", "C", "C", "C", "C", "C", "Si", "Si", "Si", "Si", "Si", "C", "C", "C", "C", "C", "Si", "Si", "Si", "Si", "Si", "C", "C", "C", "C", "C", "Si", "Si", "Si", "Si", "Si", "C", "C", "C", "C", "C", "Si", "Si", "Si", "Si", "Si", "C", "C", "C", "C", "C", "Si", "Si", "Si", "Si", "Si", "C", "C", "C", "C", "C", "Si", "Si", "Si", "Si", "Si", "C", "C", "C", "C", "C", "Si", "Si", "Si", "Si", "Si", "Pt", "Pt", "Pt", "Pt", "V", "V", "V", "V", "Pt", "Pt", "Pt", "Pt", "V", "V", "V", "V", "Pt", "Pt", "Pt", "Pt", "V", "V", "V", "V", "Pt", "Pt", "Pt", "Pt", "V", "V", "V", "V"], "cartesian_positions_angstrom": [[0.364, 1.082, -15.396], [2.654, 2.445, -15.392], [-1.566, 4.423, -15.383], [0.743, 5.757, -15.344], [-1.352, 6.765, -14.017], [-3.71, 5.41, -14.01], [0.567, 3.445, -14.012], [-1.788, 2.079, -14.003], [0.289, 1.207, -12.684], [2.728, 2.31, -12.68], [-1.587, 4.417, -12.681], [0.718, 5.756, -12.535], [-4.573, 4.362, -10.449], [1.492, 4.518, -10.45], [0.011, 1.742, -10.423], [3.051, 1.806, -10.42], [-1.552, 4.436, -10.368], [0.01, 3.543, -9.788], [-1.544, 6.236, -9.787], [3.042, 3.591, -9.781], [-4.602, 6.172, -9.781], [-3.062, 3.563, -9.671], [-4.609, 6.203, -7.888], [3.066, 3.568, -7.888], [0.006, 3.55, -7.887], [-1.54, 6.227, -7.886], [-3.074, 3.555, -7.826], [-0.005, 0.007, -7.261], [1.54, 2.659, -7.262], [-0.008, 5.326, -7.246], [-1.53, 2.667, -7.236], [-3.072, 5.337, -7.236], [-3.075, 5.335, -5.348], [-1.532, 2.664, -5.348], [-0.004, 5.327, -5.351], [-0.002, 0.002, -5.36], [1.539, 2.663, -5.36], [1.536, 0.889, -4.72], [-3.076, 3.553, -4.72], [-1.537, 6.221, -4.717], [3.076, 3.551, -4.72], [0.004, 3.552, -4.717], [1.538, 0.888, -2.831], [-3.077, 3.553, -2.831], [-1.538, 6.217, -2.831], [3.077, 3.553, -2.831], [0.0, 3.553, -2.831], [0.0, 1.776, -2.204], [-4.615, 4.441, -2.204], [-3.077, 7.105, -2.204], [1.538, 4.441, -2.204], [-1.538, 4.441, -2.204], [0.0, 1.776, -0.317], [-4.615, 4.441, -0.317], [-3.077, 7.105, -0.317], [1.538, 4.441, -0.317], [-1.538, 4.441, -0.317], [-3.077, 5.329, 0.307], [-1.538, 2.664, 0.307], [0.0, 5.329, 0.307], [0.0, 0.0, 0.307], [1.538, 2.664, 0.307], [-3.077, 5.329, 2.2], [-1.538, 2.664, 2.2], [0.0, 5.329, 2.2], [0.0, 0.0, 2.2], [1.538, 2.664, 2.2], [0.0, 1.776, 2.831], [-4.615, 4.441, 2.831], [-3.077, 7.105, 2.831], [1.538, 4.441, 2.831], [-1.538, 4.441, 2.831], [0.003, 1.774, 4.727], [-4.616, 4.441, 4.715], [-3.078, 7.1, 4.706], [1.534, 4.444, 4.707], [-1.535, 4.434, 4.716], [1.55, 0.887, 5.369], [-3.08, 3.554, 5.348], [-1.541, 6.21, 5.334], [3.06, 3.545, 5.328], [0.013, 3.555, 5.372], [3.05, 3.541, 7.196], [-1.546, 6.21, 7.208], [-3.077, 3.557, 7.231], [0.018, 3.565, 7.271], [-4.599, 6.204, 7.268], [4.593, 2.654, 7.778], [-1.536, 2.67, 7.79], [-0.003, 5.369, 7.886], [-3.049, 5.302, 7.908], [1.537, 2.648, 7.966], [-0.199, 0.387, 9.562], [-1.38, 2.332, 9.597], [-0.3, 5.557, 9.758], [-2.675, 5.15, 9.797], [1.383, 2.372, 9.931], [-4.69, 5.226, 11.106], [-2.973, 2.976, 11.119], [-0.258, 3.641, 11.221], [-2.761, 7.148, 11.235], [-0.758, 1.42, 12.732], [1.574, 2.784, 12.779], [-0.448, 6.045, 12.874], [-2.594, 4.822, 12.882], [1.772, 5.101, 13.97], [-4.81, 5.776, 13.969], [-0.527, 3.744, 14.006], [-2.506, 7.121, 14.015], [-0.752, 1.437, 15.383], [-2.667, 4.77, 15.413], [1.558, 2.772, 15.407], [-0.369, 6.098, 15.411], [-2.481, 7.11, 16.735], [1.752, 5.097, 16.732], [-4.788, 5.776, 16.723], [-0.555, 3.762, 16.735], [-0.752, 1.439, 18.089], [-2.674, 4.769, 18.076], [1.556, 2.771, 18.089], [-0.367, 6.1, 18.076], [-2.478, 7.096, 19.422], [1.748, 5.106, 19.44], [-4.789, 5.769, 19.418], [-0.561, 3.774, 19.425], [-0.753, 1.439, 20.794], [-2.676, 4.769, 20.801], [1.553, 2.771, 20.796], [-0.369, 6.1, 20.803]]}, "structure_relaxed_in_r2scan": {"lattice_angstrom": [[4.615, 2.664, 0.0], [-6.153, 5.329, 0.0], [0.986, -0.669, 37.506]], "species": ["Pt", "Pt", "Pt", "Pt", "V", "V", "V", "V", "Pt", "Pt", "Pt", "Pt", "Si", "Si", "Si", "Si", "Si", "C", "C", "C", "C", "C", "Si", "Si", "Si", "Si", "Si", "C", "C", "C", "C", "C", "Si", "Si", "Si", "Si", "Si", "C", "C", "C", "C", "C", "Si", "Si", "Si", "Si", "Si", "C", "C", "C", "C", "C", "Si", "Si", "Si", "Si", "Si", "C", "C", "C", "C", "C", "Si", "Si", "Si", "Si", "Si", "C", "C", "C", "C", "C", "Si", "Si", "Si", "Si", "Si", "C", "C", "C", "C", "C", "Si", "Si", "Si", "Si", "Si", "C", "C", "C", "C", "C", "Si", "Si", "Si", "Si", "Si", "Pt", "Pt", "Pt", "Pt", "V", "V", "V", "V", "Pt", "Pt", "Pt", "Pt", "V", "V", "V", "V", "Pt", "Pt", "Pt", "Pt", "V", "V", "V", "V", "Pt", "Pt", "Pt", "Pt", "V", "V", "V", "V"], "cartesian_positions_angstrom": [[0.4, 1.093, -15.417], [2.682, 2.468, -15.413], [-1.534, 4.446, -15.423], [0.773, 5.778, -15.37], [-1.343, 6.761, -13.995], [-3.674, 5.445, -14.008], [0.571, 3.453, -14.006], [-1.739, 2.098, -14.002], [0.31, 1.239, -12.695], [2.762, 2.32, -12.694], [-1.57, 4.424, -12.715], [0.739, 5.758, -12.572], [-4.575, 4.358, -10.432], [1.487, 4.519, -10.432], [0.011, 1.747, -10.412], [3.056, 1.802, -10.412], [-1.553, 4.432, -10.373], [0.004, 3.54, -9.782], [-1.548, 6.228, -9.782], [3.042, 3.591, -9.782], [-4.6, 6.168, -9.782], [-3.059, 3.564, -9.663], [-4.613, 6.196, -7.886], [3.058, 3.565, -7.886], [0.001, 3.545, -7.882], [-1.545, 6.222, -7.883], [-3.074, 3.554, -7.821], [-0.012, 0.004, -7.255], [1.535, 2.653, -7.255], [-0.01, 5.324, -7.24], [-1.534, 2.662, -7.226], [-3.076, 5.335, -7.226], [-3.079, 5.333, -5.345], [-1.536, 2.661, -5.345], [-0.007, 5.325, -5.35], [-0.005, 0.0, -5.359], [1.536, 2.66, -5.359], [1.533, 0.887, -4.715], [-3.08, 3.551, -4.714], [-1.54, 6.219, -4.712], [3.073, 3.549, -4.715], [0.0, 3.55, -4.712], [1.538, 0.888, -2.831], [-3.077, 3.553, -2.831], [-1.538, 6.217, -2.831], [3.077, 3.553, -2.831], [0.0, 3.553, -2.831], [0.0, 1.776, -2.204], [-4.615, 4.441, -2.204], [-3.077, 7.105, -2.204], [1.538, 4.441, -2.204], [-1.538, 4.441, -2.204], [0.0, 1.776, -0.317], [-4.615, 4.441, -0.317], [-3.077, 7.105, -0.317], [1.538, 4.441, -0.317], [-1.538, 4.441, -0.317], [-3.077, 5.329, 0.307], [-1.538, 2.664, 0.307], [0.0, 5.329, 0.307], [0.0, 0.0, 0.307], [1.538, 2.664, 0.307], [-3.077, 5.329, 2.2], [-1.538, 2.664, 2.2], [0.0, 5.329, 2.2], [0.0, 0.0, 2.2], [1.538, 2.664, 2.2], [0.0, 1.776, 2.831], [-4.615, 4.441, 2.831], [-3.077, 7.105, 2.831], [1.538, 4.441, 2.831], [-1.538, 4.441, 2.831], [0.001, 1.775, 4.73], [-4.617, 4.44, 4.717], [-3.081, 7.098, 4.706], [1.532, 4.442, 4.707], [-1.538, 4.432, 4.718], [1.548, 0.888, 5.37], [-3.084, 3.551, 5.344], [-1.544, 6.208, 5.332], [3.056, 3.543, 5.325], [0.012, 3.556, 5.371], [3.048, 3.539, 7.194], [-1.547, 6.205, 7.204], [-3.078, 3.554, 7.229], [0.013, 3.559, 7.274], [-4.602, 6.203, 7.271], [4.589, 2.649, 7.764], [-1.539, 2.664, 7.779], [-0.01, 5.368, 7.882], [-3.048, 5.295, 7.907], [1.536, 2.643, 7.982], [-0.206, 0.375, 9.547], [-1.366, 2.344, 9.591], [-0.282, 5.546, 9.76], [-2.699, 5.142, 9.8], [1.391, 2.387, 9.974], [-4.686, 5.356, 11.116], [-2.969, 2.97, 11.117], [-0.286, 3.652, 11.23], [-2.68, 7.153, 11.259], [-0.757, 1.428, 12.753], [1.6, 2.791, 12.761], [-0.441, 6.064, 12.825], [-2.572, 4.847, 12.844], [1.771, 5.12, 13.969], [-4.794, 5.788, 13.979], [-0.528, 3.766, 13.999], [-2.481, 7.119, 14.033], [-0.744, 1.449, 15.329], [-2.671, 4.773, 15.36], [1.567, 2.784, 15.345], [-0.345, 6.107, 15.356], [-2.473, 7.111, 16.724], [1.762, 5.105, 16.717], [-4.78, 5.778, 16.709], [-0.548, 3.775, 16.708], [-0.744, 1.445, 18.094], [-2.663, 4.778, 18.082], [1.564, 2.779, 18.088], [-0.36, 6.104, 18.082], [-2.468, 7.099, 19.411], [1.759, 5.109, 19.423], [-4.782, 5.779, 19.404], [-0.551, 3.779, 19.399], [-0.742, 1.447, 20.784], [-2.662, 4.772, 20.786], [1.561, 2.78, 20.779], [-0.357, 6.107, 20.783]]}}, {"contact_face": "(001)", "contact_strains_percent": [2.9, -5.3], "area_angstrom2": 49.2, "formula": "C48Pt28Si54V21", "electron_barrier_eV": 1.03, "hole_barrier_eV": 1.88, "interface_energy_J_per_m2": 1.06, "rough_electron_barrier_at_the_opposite_face_eV": 1.7, "k_mesh": [4, 4, 1], "largest_force_eV_per_angstrom": 0.107, "relaxation_settled": true, "thickest_mixed_layer_angstrom": 0.2, "contact_atoms": 49, "contact_atoms_over_3.6_angstrom_from_the_semiconductors": 31, "structure_from_the_learned_potential": {"lattice_angstrom": [[-3.077, 5.329, 0.0], [-6.153, -5.329, 0.0], [-1.168, -1.028, 36.306]], "species": ["V", "V", "V", "V", "V", "V", "V", "Si", "Pt", "Pt", "Pt", "Pt", "Pt", "Pt", "Si", "Si", "Si", "Si", "Si", "Si", "C", "C", "C", "C", "C", "C", "Si", "Si", "Si", "Si", "Si", "Si", "C", "C", "C", "C", "C", "C", "Si", "Si", "Si", "Si", "Si", "Si", "C", "C", "C", "C", "C", "C", "Si", "Si", "Si", "Si", "Si", "Si", "C", "C", "C", "C", "C", "C", "Si", "Si", "Si", "Si", "Si", "Si", "C", "C", "C", "C", "C", "C", "Si", "Si", "Si", "Si", "Si", "Si", "C", "C", "C", "C", "C", "C", "Si", "Si", "Si", "Si", "Si", "Si", "C", "C", "C", "C", "C", "C", "Si", "Si", "Si", "Si", "Si", "Si", "C", "C", "C", "C", "C", "C", "Si", "Si", "Pt", "Si", "Si", "Si", "Pt", "Pt", "Pt", "Pt", "Pt", "Pt", "Pt", "V", "V", "V", "V", "V", "V", "V", "Pt", "Pt", "Pt", "Pt", "Pt", "Pt", "Pt", "V", "V", "V", "V", "V", "V", "V", "Pt", "Pt", "Pt", "Pt", "Pt", "Pt", "Pt"], "cartesian_positions_angstrom": [[-4.87, 1.179, -14.806], [-2.681, -0.29, -14.798], [-3.571, 3.501, -14.789], [-3.977, -2.608, -14.784], [-6.185, -1.08, -14.694], [-1.374, 1.968, -14.692], [-8.393, 0.45, -14.662], [-5.307, 3.113, -12.915], [-4.34, -0.785, -12.814], [-3.233, 1.683, -12.803], [-5.792, -3.06, -12.762], [-7.922, -1.378, -12.766], [-6.465, 0.996, -12.718], [-1.087, -0.099, -12.705], [-4.602, -0.883, -10.428], [-6.148, -3.538, -10.424], [-7.691, -0.899, -10.419], [-3.085, 1.781, -10.409], [-6.159, 1.728, -10.403], [-1.506, -0.854, -10.402], [-3.058, -1.789, -9.802], [-6.144, -1.76, -9.765], [-7.712, 0.877, -9.755], [-3.08, 3.555, -9.753], [-1.538, 0.916, -9.748], [-4.614, 0.883, -9.748], [-3.072, -1.78, -7.893], [-6.152, -1.769, -7.875], [-4.615, 0.888, -7.868], [-7.698, 0.887, -7.867], [-3.077, 3.556, -7.867], [-1.539, 0.897, -7.862], [-4.613, -2.661, -7.256], [-3.075, -0.004, -7.253], [-4.615, 2.665, -7.248], [-7.69, -2.656, -7.243], [-6.156, 0.004, -7.245], [-0.005, 0.003, -7.24], [-6.153, 0.001, -5.352], [-4.615, 2.665, -5.354], [-4.612, -2.662, -5.356], [-3.076, -0.002, -5.355], [-1.537, 2.668, -5.35], [0.0, 0.002, -5.349], [-7.691, 0.891, -4.719], [-3.075, -1.776, -4.718], [-6.151, -1.776, -4.719], [-4.614, 0.888, -4.72], [-3.077, 3.554, -4.717], [-1.539, 0.889, -4.719], [-7.692, 0.888, -2.831], [-3.077, -1.776, -2.831], [-6.153, -1.776, -2.831], [-4.615, 0.888, -2.831], [-3.077, 3.553, -2.831], [-1.538, 0.888, -2.831], [-6.153, -3.553, -2.204], [-4.615, -0.888, -2.204], [-7.692, -0.888, -2.204], [-6.153, 1.776, -2.204], [-1.538, -0.888, -2.204], [-3.077, 1.776, -2.204], [-6.153, -3.553, -0.317], [-4.615, -0.888, -0.317], [-7.692, -0.888, -0.317], [-6.153, 1.776, -0.317], [-1.538, -0.888, -0.317], [-3.077, 1.776, -0.317], [-6.153, 0.0, 0.307], [-4.615, 2.664, 0.307], [-4.615, -2.664, 0.307], [-3.077, 0.0, 0.307], [-1.538, 2.664, 0.307], [0.0, 0.0, 0.307], [-6.153, 0.0, 2.2], [-4.615, 2.664, 2.2], [-4.615, -2.664, 2.2], [-3.077, 0.0, 2.2], [-1.538, 2.664, 2.2], [0.0, 0.0, 2.2], [-6.153, -3.553, 2.831], [-4.615, -0.888, 2.831], [-7.692, -0.888, 2.831], [-6.153, 1.776, 2.831], [-1.538, -0.888, 2.831], [-3.077, 1.776, 2.831], [-6.15, -3.551, 4.704], [-4.612, -0.888, 4.734], [-7.699, -0.899, 4.713], [-6.146, 1.774, 4.716], [-1.538, -0.894, 4.718], [-3.088, 1.776, 4.71], [-7.677, 0.883, 5.309], [-3.071, -1.785, 5.381], [-6.154, -1.772, 5.359], [-4.618, 0.889, 5.389], [-3.085, 3.534, 5.359], [-1.549, 0.899, 5.296], [-1.521, 0.899, 7.154], [-7.694, 0.855, 7.174], [-6.158, -1.773, 7.246], [-3.072, -1.794, 7.284], [-3.081, 3.554, 7.268], [-4.617, 0.886, 7.298], [-3.087, 5.332, 7.699], [-3.051, 0.003, 7.843], [-4.626, -2.7, 7.839], [-7.685, -2.656, 7.869], [-6.164, 0.0, 7.929], [-4.616, 2.657, 7.98], [-4.919, -3.158, 9.609], [-2.655, 0.164, 9.651], [-0.203, 0.246, 9.761], [-7.505, -2.874, 9.761], [-6.273, 0.086, 9.847], [-4.617, 2.704, 9.898], [-4.282, 0.591, 11.272], [-5.726, -1.722, 11.272], [-6.5, 2.09, 11.407], [-2.891, 2.873, 11.55], [-2.072, -0.965, 11.671], [-7.804, -0.164, 11.916], [-6.912, -3.998, 12.13], [-3.89, -1.349, 13.538], [-5.913, 0.212, 13.609], [-4.771, 2.442, 13.604], [-2.714, 0.918, 13.649], [-5.022, -3.58, 13.703], [-7.316, -2.013, 13.718], [-3.444, 4.638, 13.718], [-2.969, 2.843, 15.611], [-6.924, -4.008, 15.602], [-7.786, -0.191, 15.618], [-4.283, 0.562, 15.688], [-2.102, -0.962, 15.621], [-5.585, -1.721, 15.64], [-6.465, 2.087, 15.672], [-2.501, 0.947, 17.611], [-3.4, 4.748, 17.594], [-7.373, -2.113, 17.599], [-3.842, -1.34, 17.618], [-4.694, 2.478, 17.614], [-5.195, -3.636, 17.6], [-6.063, 0.178, 17.615], [-2.96, 2.845, 19.614], [-6.921, -4.006, 19.615], [-7.812, -0.203, 19.583], [-4.272, 0.559, 19.575], [-2.072, -0.958, 19.583], [-5.612, -1.721, 19.575], [-6.481, 2.083, 19.527]]}, "structure_relaxed_in_r2scan": {"lattice_angstrom": [[-3.077, 5.329, 0.0], [-6.153, -5.329, 0.0], [-1.166, -1.013, 36.264]], "species": ["V", "V", "V", "V", "V", "V", "V", "Si", "Pt", "Pt", "Pt", "Pt", "Pt", "Pt", "Si", "Si", "Si", "Si", "Si", "Si", "C", "C", "C", "C", "C", "C", "Si", "Si", "Si", "Si", "Si", "Si", "C", "C", "C", "C", "C", "C", "Si", "Si", "Si", "Si", "Si", "Si", "C", "C", "C", "C", "C", "C", "Si", "Si", "Si", "Si", "Si", "Si", "C", "C", "C", "C", "C", "C", "Si", "Si", "Si", "Si", "Si", "Si", "C", "C", "C", "C", "C", "C", "Si", "Si", "Si", "Si", "Si", "Si", "C", "C", "C", "C", "C", "C", "Si", "Si", "Si", "Si", "Si", "Si", "C", "C", "C", "C", "C", "C", "Si", "Si", "Si", "Si", "Si", "Si", "C", "C", "C", "C", "C", "C", "Si", "Si", "Pt", "Si", "Si", "Si", "Pt", "Pt", "Pt", "Pt", "Pt", "Pt", "Pt", "V", "V", "V", "V", "V", "V", "V", "Pt", "Pt", "Pt", "Pt", "Pt", "Pt", "Pt", "V", "V", "V", "V", "V", "V", "V", "Pt", "Pt", "Pt", "Pt", "Pt", "Pt", "Pt"], "cartesian_positions_angstrom": [[-4.864, 1.161, -14.793], [-2.712, -0.299, -14.783], [-3.542, 3.482, -14.783], [-4.003, -2.618, -14.78], [-6.19, -1.092, -14.692], [-1.394, 1.962, -14.67], [-8.392, 0.442, -14.646], [-5.31, 3.096, -12.934], [-4.379, -0.803, -12.838], [-3.208, 1.665, -12.816], [-5.814, -3.096, -12.782], [-7.904, -1.373, -12.787], [-6.47, 1.004, -12.746], [-1.082, -0.145, -12.744], [-4.606, -0.876, -10.434], [-6.142, -3.536, -10.416], [-7.693, -0.899, -10.42], [-3.086, 1.786, -10.402], [-6.158, 1.722, -10.4], [-1.503, -0.843, -10.396], [-3.054, -1.787, -9.814], [-6.142, -1.757, -9.768], [-7.71, 0.876, -9.751], [-3.08, 3.559, -9.749], [-1.537, 0.925, -9.747], [-4.608, 0.885, -9.745], [-3.065, -1.78, -7.898], [-6.147, -1.766, -7.879], [-4.61, 0.89, -7.869], [-7.696, 0.886, -7.867], [-3.075, 3.558, -7.866], [-1.535, 0.903, -7.864], [-4.607, -2.659, -7.255], [-3.07, -0.003, -7.252], [-4.61, 2.667, -7.242], [-7.685, -2.651, -7.239], [-6.151, 0.007, -7.24], [-0.001, 0.006, -7.234], [-6.152, 0.003, -5.351], [-4.614, 2.667, -5.353], [-4.611, -2.66, -5.358], [-3.074, -0.001, -5.356], [-1.536, 2.67, -5.35], [0.0, 0.003, -5.348], [-7.691, 0.892, -4.717], [-3.075, -1.775, -4.716], [-6.15, -1.775, -4.716], [-4.612, 0.889, -4.718], [-3.076, 3.555, -4.714], [-1.539, 0.891, -4.716], [-7.692, 0.888, -2.831], [-3.077, -1.776, -2.831], [-6.153, -1.776, -2.831], [-4.615, 0.888, -2.831], [-3.077, 3.553, -2.831], [-1.538, 0.888, -2.831], [-6.153, -3.553, -2.204], [-4.615, -0.888, -2.204], [-7.692, -0.888, -2.204], [-6.153, 1.776, -2.204], [-1.538, -0.888, -2.204], [-3.077, 1.776, -2.204], [-6.153, -3.553, -0.317], [-4.615, -0.888, -0.317], [-7.692, -0.888, -0.317], [-6.153, 1.776, -0.317], [-1.538, -0.888, -0.317], [-3.077, 1.776, -0.317], [-6.153, 0.0, 0.307], [-4.615, 2.664, 0.307], [-4.615, -2.664, 0.307], [-3.077, 0.0, 0.307], [-1.538, 2.664, 0.307], [0.0, 0.0, 0.307], [-6.153, 0.0, 2.2], [-4.615, 2.664, 2.2], [-4.615, -2.664, 2.2], [-3.077, 0.0, 2.2], [-1.538, 2.664, 2.2], [0.0, 0.0, 2.2], [-6.153, -3.553, 2.831], [-4.615, -0.888, 2.831], [-7.692, -0.888, 2.831], [-6.153, 1.776, 2.831], [-1.538, -0.888, 2.831], [-3.077, 1.776, 2.831], [-6.148, -3.548, 4.709], [-4.609, -0.885, 4.737], [-7.695, -0.896, 4.716], [-6.142, 1.778, 4.718], [-1.534, -0.891, 4.721], [-3.085, 1.778, 4.712], [-7.674, 0.886, 5.309], [-3.066, -1.78, 5.379], [-6.151, -1.768, 5.36], [-4.615, 0.892, 5.389], [-3.08, 3.536, 5.358], [-1.545, 0.901, 5.303], [-1.514, 0.9, 7.166], [-7.692, 0.864, 7.173], [-6.156, -1.769, 7.251], [-3.063, -1.786, 7.282], [-3.072, 3.558, 7.267], [-4.612, 0.89, 7.302], [-3.076, 5.337, 7.697], [-3.045, 0.007, 7.851], [-4.614, -2.69, 7.831], [-7.68, -2.657, 7.87], [-6.16, 0.008, 7.933], [-4.609, 2.663, 7.984], [-4.88, -3.122, 9.613], [-2.661, 0.187, 9.658], [-0.151, 0.276, 9.762], [-7.508, -2.88, 9.763], [-6.289, 0.08, 9.848], [-4.627, 2.67, 9.903], [-4.303, 0.595, 11.307], [-5.718, -1.721, 11.294], [-6.503, 2.091, 11.475], [-2.921, 2.891, 11.552], [-2.084, -0.95, 11.653], [-7.804, -0.169, 11.905], [-6.924, -3.99, 12.088], [-3.889, -1.361, 13.534], [-5.926, 0.176, 13.624], [-4.764, 2.463, 13.604], [-2.683, 0.949, 13.647], [-5.073, -3.622, 13.706], [-7.354, -2.026, 13.699], [-3.445, 4.651, 13.699], [-2.983, 2.837, 15.622], [-6.932, -4.014, 15.626], [-7.796, -0.203, 15.642], [-4.295, 0.553, 15.674], [-2.116, -0.966, 15.617], [-5.59, -1.726, 15.623], [-6.474, 2.08, 15.647], [-2.533, 0.926, 17.591], [-3.421, 4.748, 17.576], [-7.357, -2.11, 17.574], [-3.848, -1.348, 17.603], [-4.719, 2.466, 17.6], [-5.17, -3.619, 17.587], [-6.047, 0.192, 17.61], [-2.959, 2.845, 19.551], [-6.93, -4.008, 19.555], [-7.821, -0.201, 19.548], [-4.271, 0.559, 19.558], [-2.072, -0.961, 19.569], [-5.624, -1.721, 19.543], [-6.486, 2.083, 19.535]]}}], "notes_on_the_results": {"notes": ["the search could add or remove atoms at the chemical potentials given, as if from a reservoir, and the interface energy includes what that gained; had the two crystals been their only source, with pure elements left over, the same cells would give 2.27 J/m², or less if those elements reacted in turn"]}, "run_times": ["structure search with the learned potential PET-MAD, 6 runs (75 to 175 atoms): 401 to 811 s each on 16 vCPUs (AMD EPYC).", "r²SCAN relaxation in our DFT code, 4 runs (75 to 175 atoms): 97 to 432 s each on 16 vCPUs (AMD EPYC, Intel Xeon).", "r²SCAN single point in our DFT code (175 atoms): 2,793 s on 16 vCPUs (Intel Xeon).", "r²SCAN single point in our DFT code, 3 runs (75 to 151 atoms): 80 to 275 s each on 16 vCPUs (AMD EPYC, Intel Xeon)."]}